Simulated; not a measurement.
{"formula": "Mn4GeC2As", "space_group": "P-6m2", "property": "magnetic ground state among collinear orders", "method": {"name": "r²SCAN", "program": "dft", "known_error": "On metals of V to Ni other than oxides and halides in our tests, it told rightly whether a magnet has a net moment or is an antiferromagnet in 82 of 96, made strong magnets' net moments 14% too large on average, and gave moments to 13 of 22 that have no magnetic order. Its competing phases and elements may have used any of our builds. Put on one zero, their energies agreed within 0.13 meV per atom in nine of ten, but about one magnetic run in fifty ended in another state."}, "notes": ["The moments are spins alone, and a site's is that within a sphere whose radius is about 0.4 of its atom's shortest bond.", "A label such as Mn1 counts that element's sites, in the structure's order.", "Plain r²SCAN's moments in the antiferromagnetic metals that we tested were about right where the measured ones are large, but 1 to 2 μB too high where those are about 2 μB or less. Plain r²SCAN also gives moments, small or large, to many metals that have no magnetic order."], "caution": "Some of these results are doubtful; see the notes after them.", "values": {"magnetic_order": "antiferromagnetic", "kind_of_order_is_decided_in_this_method": true, "net_moment_μB_per_formula_unit": 0.0, "site_moments_μB": {"Mn1": [2.25, -2.25], "Mn2": [2.25, -2.25]}, "list_of_orders": [{"order": "the ground state's order (spins opposed in all of the Mn1–Mn2 pairs at 2.68 Å, all of the Mn1–Mn1 pairs at 3.73 Å and all of the Mn2–Mn2 pairs at 3.81 Å)", "energy_meV_per_magnetic_atom": -15.7}, {"order": "spins opposed in all of the Mn1–Mn2 pairs at 2.68 Å, none of the Mn1–Mn1 pairs at 3.73 Å and all of the Mn2–Mn2 pairs at 3.81 Å", "energy_meV_per_magnetic_atom": -4.2}, {"order": "spins opposed in half of the Mn1–Mn2 pairs at 2.68 Å, none of the Mn1–Mn1 pairs at 3.73 Å and all of the Mn2–Mn2 pairs at 3.81 Å", "energy_meV_per_magnetic_atom": -3.4}, {"order": "parallel spins", "energy_meV_per_magnetic_atom": 0}]}, "structure": {"cell": {"a": 3.029, "c": 11.51}, "sites": [["Mn", "2g", 0, 0, 0.3417], ["Mn", "2h", "1/3", "2/3", 0.1653], ["Ge", "1a", 0, 0, 0], ["C", "2i", "2/3", "1/3", 0.2523], ["As", "1d", "1/3", "2/3", 0.5]], "relaxed_in": "r²SCAN", "starting_structure": "a calculated one from the Open Quantum Materials Database"}, "ground_state": {"method": "r²SCAN", "program": "dft", "energy_above_hull_meV_per_atom": 173}, "notes_on_the_results": {"notes": ["By their coarse meshes of k-points, the list's energies can be several meV off.", "Spins are opposed in all of the Mn1–Mn2 pairs at 2.68 Å and in none of the Mn1–Mn1 pairs at 3.03 Å. The spins form alternating (001) layers, 2.0 to 3.8 Å apart.", "This is the lowest state found from 24 collinear starts. The list's distances and energies, per Mn, are from rougher runs with fewer k-points, on the structure relaxed from parallel spins. With the two compared states relaxed and with the full k-points, this state lies 20 meV per Mn below parallel spins. The list leaves out further states, from +4.8 up."]}}